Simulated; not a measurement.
{"material": "amorphous SiO₂/largely crystalline HfO₂ with an oxide layer of 75% Li and 25% Y", "family": "dipole layers between amorphous silica and largely crystalline hafnia", "design": {"dopant": "Y", "codopant": "Li", "share": 75}, "added_cations_1e14_per_cm2": {"Li": 5.44, "Y": 1.81}, "method": "Learned potentials made this structure. NEP89 quenched the two films, and PET-MAD relaxed them, and then, with every mass set to 25 u, melted the middle of the stack at 5000 K, held it at 3200 K for 4.5 ps, cooled it to 1400 K in 9 ps and then to 100 K, and relaxed it. r²SCAN at 500 eV (PAW, Γ point, dipole correction) then relaxed it for up to 12 steps, towards 0.12 eV/Å. Atoms tagged 0 stayed where the potentials put them, and those tagged 2 moved as one body. The undoped stacks' and crystalline oxides' values were calculated beforehand in the DFT code, with the same PAW files. A threshold shift is the vacuum step of a blank, which is the same stack with a layer of HfO₂, less this stack's.", "check_against_measurements": "This method missed its check: for six elements, differences between mean shifts were 0.32 V off, where 0.25 was allowed and predicting no change gives 0.44. That supports a large change's direction, and not its size. The other quantities are unchecked. No measured shift was compared for Li. Measured with Y alone, in other stacks: −0.14 V for 0.1 nm of its oxide, and −0.22 V for 0.7 nm (Zheng et al., IEEE Transactions on Electron Devices, 2022).", "limits": "There is no silicon channel, gate metal or fixed charge, and the layer was put at the interface by hand. The potentials have no explicit long-range electrostatics. PET-MAD's energies favour large dipoles more than r²SCAN's do, so it probably exaggerates differences between layers. The slab's free faces can set its gap. The melt's height is fixed by an assumed volume for each oxide, which the added thickness mostly repeats.", "note": "This is one small glass. Its step scatters from glass to glass by 0.6 to 1.2 V, depending on the layer, so only the mean of many is a prediction. A state's shares are as the DFT code divides it among the atoms, and another division would give other shares.", "zero_of_the_shifts": "The blank only adds HfO₂ to HfO₂, which should shift nothing, yet its vacuum step lies 0.26 ± 0.05 V from that of the stack with no layer, for an unknown cause. So the zero of these shifts is unsure by about that much, and those from the blank were mostly more negative than the measured ones.", "threshold_shift_of_all_cells_V": {"mean": -0.751, "standard_error": 0.082, "cells": 127, "mean_from_the_stack_with_no_layer": -0.49}, "r2SCAN": {"vacuum_step_hafnia_less_silica_eV": -0.07, "slab_gap_eV": 4.004, "highest_filled_state_shares": {"O": 0.94, "Si": 0.0, "Hf": 0.04, "Li": 0.0, "Y": 0.01}, "lowest_empty_state_shares": {"O": 0.66, "Si": 0.25, "Hf": 0.01, "Li": 0.08, "Y": 0.0}, "threshold_shift_V": -1.77, "largest_force_left_eV_per_angstrom": 1.467, "dopants": {"Li": {"effective_coordination_number": 2.57, "oxygen_bond_angstrom": 1.896, "share_of_its_oxygens_on_Si": 0.62, "share_of_its_oxygens_on_Hf": 0.56}, "Y": {"effective_coordination_number": 5.17, "oxygen_bond_angstrom": 2.245, "share_of_its_oxygens_on_Si": 0.27, "share_of_its_oxygens_on_Hf": 0.91}}, "Si_O_Si_bridges": 40, "oxygens_on_one_Si": 18, "O_O_bonds": 0}, "structure_from_the_learned_potentials": {"cell_angstrom": [10.5, 10.5, 28.0], "elements": "O Si O Si O O Si Si O Si O Si O O O O Si O O O O Si Si O O O Si O O O O O Si O O O O Si O O O O Si O O Si Si Si O O O Si O O Si O O O O O O Si Si O O O O O Si Si Si Si O Hf O O Hf O O O Hf Hf O O O Hf O Hf O Hf O O Hf O O O O Hf O O O O O Hf Hf O O Hf Hf O O Hf Hf O Hf O O Hf O O O O O O O O Hf O Hf O Hf O O O O O O Hf O O O Hf Hf Hf O Li Li Y Li Li O Li Li Y O O O O", "tags": "00111000011111000101011110011001010101110110101111110011011000000000001111222222211212111121222212111111212122222222212111122221112212121111211111111111111111", "positions_angstrom": [[10.264, 2.8, 5.397], [2.263, 7.018, 6.941], [5.598, 5.725, 12.203], [9.1, 1.124, 10.737], [3.743, 6.559, 10.686], [3.798, 2.827, 8.186], [10.419, 5.594, 7.437], [8.931, 3.667, 5.906], [3.517, 6.931, 5.938], [5.521, 5.895, 15.308], [5.688, 1.616, 10.24], [5.164, 2.348, 11.626], [7.872, 4.866, 12.27], [5.692, 9.473, 10.756], [2.628, 7.058, 8.522], [5.298, 7.05, 7.762], [6.586, 6.3, 8.354], [7.043, 9.968, 13.932], [7.691, 7.498, 8.419], [8.7, 6.136, 10.392], [1.378, 5.684, 6.758], [1.438, 5.379, 12.465], [2.297, 6.313, 19.12], [9.203, 2.564, 9.899], [0.065, 0.389, 10.568], [4.754, 1.205, 6.245], [3.985, 2.627, 6.582], [7.892, 0.328, 9.99], [0.764, 2.867, 15.367], [5.816, 10.239, 8.215], [1.142, 0.468, 6.027], [1.943, 0.332, 13.198], [9.658, 3.0, 8.467], [3.721, 0.498, 15.033], [2.437, 2.69, 6.033], [2.98, 4.842, 12.513], [10.167, 6.987, 8.213], [7.146, 6.054, 11.352], [4.527, 3.722, 10.894], [6.043, 0.203, 16.939], [7.506, 3.908, 5.119], [1.747, 8.566, 10.487], [6.26, 0.09, 9.811], [3.308, 9.922, 7.337], [0.384, 4.151, 12.528], [5.055, 7.336, 6.175], [0.524, 9.49, 9.902], [9.032, 7.316, 9.349], [6.305, 5.767, 9.852], [9.011, 1.693, 12.195], [9.649, 8.643, 9.984], [4.229, 5.214, 11.583], [1.452, 8.335, 6.433], [1.031, 9.946, 8.434], [2.271, 7.058, 10.135], [4.132, 1.455, 12.427], [5.306, 8.948, 5.951], [1.263, 6.016, 10.89], [7.189, 7.587, 11.792], [5.923, 6.235, 5.309], [10.247, 4.506, 8.619], [1.723, 9.815, 7.012], [6.281, 4.722, 5.881], [6.855, 5.044, 7.37], [4.933, 3.802, 5.953], [8.547, 2.899, 7.288], [9.44, 5.187, 6.216], [0.447, 2.175, 7.882], [0.943, 2.064, 6.312], [4.836, 10.209, 6.91], [3.546, 0.253, 13.41], [7.146, 3.95, 13.441], [1.57, 5.697, 16.681], [9.179, 6.226, 18.718], [0.587, 6.416, 22.817], [0.582, 8.858, 22.879], [9.337, 2.47, 22.456], [2.333, 6.465, 20.858], [4.083, 6.415, 22.816], [2.334, 1.218, 20.874], [2.333, 7.711, 22.448], [0.823, 3.906, 17.048], [7.444, 5.148, 19.238], [9.333, 9.19, 21.066], [4.939, 8.371, 18.122], [5.836, 2.47, 22.456], [0.879, 5.418, 19.194], [6.029, 1.246, 18.701], [8.357, 3.316, 14.305], [10.04, 2.567, 13.707], [5.831, 6.469, 20.858], [2.281, 0.084, 17.28], [0.586, 5.053, 21.34], [2.334, 3.936, 21.059], [7.585, 8.858, 22.881], [0.584, 3.615, 22.875], [5.994, 5.595, 16.911], [9.334, 7.714, 22.449], [3.798, 5.597, 19.09], [0.969, 8.593, 15.838], [5.599, 2.944, 17.727], [6.051, 7.26, 14.645], [4.116, 0.527, 19.061], [9.245, 1.251, 18.656], [4.084, 10.305, 21.357], [9.841, 0.775, 14.53], [9.337, 6.466, 20.862], [2.218, 1.479, 18.762], [7.585, 10.306, 21.359], [5.836, 3.941, 21.061], [7.586, 1.173, 22.834], [2.335, 2.468, 22.457], [0.584, 10.305, 21.357], [9.338, 3.936, 21.057], [7.588, 5.052, 21.338], [0.588, 1.171, 22.833], [4.082, 8.856, 22.877], [0.789, 9.053, 17.772], [4.085, 1.17, 22.832], [6.245, 4.603, 14.598], [2.616, 3.102, 17.72], [7.677, 2.545, 19.21], [0.627, 0.062, 19.278], [5.835, 9.194, 21.069], [7.588, 3.615, 22.871], [5.835, 1.222, 20.874], [5.834, 7.712, 22.448], [0.335, 2.496, 18.526], [5.816, 6.767, 18.607], [7.623, 10.472, 19.26], [4.084, 5.052, 21.34], [2.333, 9.191, 21.066], [7.624, 7.425, 18.226], [9.335, 1.217, 20.876], [9.339, 4.765, 17.329], [7.582, 6.418, 22.812], [9.527, 10.225, 17.235], [2.278, 6.961, 15.347], [8.361, 2.107, 16.916], [2.216, 7.747, 18.448], [4.084, 3.613, 22.873], [4.222, 9.796, 16.826], [6.046, 8.601, 13.126], [7.415, 3.764, 17.62], [3.629, 8.364, 15.702], [5.233, 3.241, 9.173], [5.137, 7.863, 10.181], [1.313, 0.285, 15.189], [2.278, 2.372, 9.032], [8.422, 9.01, 18.382], [10.032, 7.944, 18.676], [9.538, 4.602, 11.186], [4.145, 4.141, 17.307], [8.012, 0.335, 15.615], [3.927, 5.702, 15.318], [6.325, 2.811, 12.627], [1.351, 6.499, 13.605], [4.206, 9.336, 13.017]]}, "structure_after_r2SCAN": {"cell_angstrom": [10.5, 10.5, 28.0], "elements": "O Si O Si O O Si Si O Si O Si O O O O Si O O O O Si Si O O O Si O O O O O Si O O O O Si O O O O Si O O Si Si Si O O O Si O O Si O O O O O O Si Si O O O O O Si Si Si Si O Hf O O Hf O O O Hf Hf O O O Hf O Hf O Hf O O Hf O O O O Hf O O O O O Hf Hf O O Hf Hf O O Hf Hf O Hf O O Hf O O O O O O O O Hf O Hf O Hf O O O O O O Hf O O O Hf Hf Hf O Li Li Y Li Li O Li Li Y O O O O", "tags": "00111000011111000101011110011001010101110110101111110011011000000000001111222222211212111121222212111111212122222222212111122221112212121111211111111111111111", "positions_angstrom": [[10.264, 2.8, 5.397], [2.263, 7.018, 6.941], [5.512, 5.552, 12.155], [9.061, 1.188, 10.75], [3.714, 6.627, 10.701], [3.798, 2.827, 8.186], [10.419, 5.594, 7.437], [8.931, 3.667, 5.906], [3.517, 6.931, 5.938], [5.113, 6.108, 15.148], [5.604, 1.692, 10.178], [4.83, 2.38, 11.449], [7.728, 4.768, 12.265], [5.711, 9.539, 10.744], [2.628, 7.058, 8.522], [5.298, 7.05, 7.762], [6.586, 6.3, 8.354], [7.05, 10.082, 13.676], [7.691, 7.498, 8.419], [8.654, 6.106, 10.39], [1.378, 5.684, 6.758], [1.284, 5.465, 12.388], [1.563, 6.595, 18.672], [9.157, 2.624, 9.898], [-0.01, 0.431, 10.51], [4.754, 1.205, 6.245], [3.985, 2.627, 6.582], [7.849, 0.423, 9.971], [0.003, 4.012, 15.249], [5.816, 10.239, 8.215], [1.142, 0.468, 6.027], [1.693, -0.061, 12.716], [9.658, 3.0, 8.467], [3.229, 0.666, 14.638], [2.437, 2.69, 6.033], [2.822, 4.896, 12.476], [10.167, 6.987, 8.213], [7.083, 5.988, 11.307], [4.246, 3.778, 10.714], [5.394, 0.524, 16.664], [7.506, 3.908, 5.119], [1.741, 8.609, 10.462], [6.232, 0.177, 9.794], [3.308, 9.922, 7.337], [0.23, 4.255, 12.398], [5.055, 7.336, 6.175], [0.495, 9.526, 9.904], [9.031, 7.299, 9.361], [6.28, 5.656, 9.806], [8.936, 1.771, 12.192], [9.641, 8.629, 10.002], [4.081, 5.226, 11.542], [1.452, 8.335, 6.433], [1.031, 9.946, 8.434], [2.24, 7.107, 10.117], [3.689, 1.459, 12.013], [5.306, 8.948, 5.951], [1.206, 6.065, 10.802], [7.067, 7.517, 11.728], [5.923, 6.235, 5.309], [10.247, 4.506, 8.619], [1.723, 9.815, 7.012], [6.281, 4.722, 5.881], [6.855, 5.044, 7.37], [4.933, 3.802, 5.953], [8.547, 2.899, 7.288], [9.44, 5.187, 6.216], [0.447, 2.175, 7.882], [0.943, 2.064, 6.312], [4.836, 10.209, 6.91], [3.237, 0.233, 13.056], [6.677, 4.021, 13.354], [1.427, 5.991, 16.976], [8.37, 6.636, 18.547], [-0.174, 6.731, 22.562], [-0.18, 9.173, 22.624], [8.575, 2.785, 22.201], [1.571, 6.78, 20.604], [3.321, 6.73, 22.561], [1.572, 1.533, 20.62], [1.571, 8.026, 22.193], [0.101, 4.347, 17.165], [6.671, 5.472, 19.004], [8.572, 9.505, 20.81], [4.135, 8.584, 17.712], [5.074, 2.785, 22.201], [0.081, 5.743, 18.955], [5.325, 1.561, 18.447], [7.736, 3.043, 14.174], [9.726, 2.992, 13.723], [5.069, 6.784, 20.603], [1.575, 0.326, 16.888], [-0.176, 5.368, 21.085], [1.572, 4.251, 20.804], [6.823, 9.173, 22.626], [-0.177, 3.93, 22.62], [5.393, 5.85, 16.774], [8.572, 8.029, 22.194], [3.112, 5.914, 18.908], [0.227, 8.5, 15.669], [4.901, 3.243, 17.449], [5.734, 7.424, 14.482], [3.4, 0.786, 18.699], [8.529, 1.563, 18.439], [3.322, 10.619, 21.102], [9.839, 1.294, 14.656], [8.575, 6.781, 20.607], [1.481, 1.676, 18.464], [6.824, 10.621, 21.104], [5.074, 4.255, 20.806], [6.824, 1.488, 22.578], [1.573, 2.783, 22.202], [-0.178, 10.62, 21.102], [8.576, 4.251, 20.802], [6.826, 5.367, 21.083], [-0.174, 1.486, 22.578], [3.32, 9.171, 22.622], [0.042, 9.352, 17.501], [3.324, 1.485, 22.577], [5.978, 4.783, 14.616], [1.902, 3.325, 17.529], [6.929, 2.861, 18.99], [-0.118, 0.359, 18.993], [5.074, 9.509, 20.814], [6.826, 3.93, 22.616], [5.073, 1.537, 20.62], [5.072, 8.027, 22.193], [-0.369, 2.83, 18.417], [5.024, 7.049, 18.421], [6.89, 10.792, 19.002], [3.322, 5.367, 21.085], [1.571, 9.506, 20.811], [6.784, 7.834, 18.169], [8.573, 1.532, 20.621], [8.613, 5.186, 17.182], [6.821, 6.732, 22.556], [8.777, 10.573, 16.958], [1.802, 7.081, 15.307], [7.78, 2.529, 16.764], [1.436, 8.168, 18.321], [3.322, 3.928, 22.618], [3.601, 10.122, 16.566], [5.981, 8.732, 12.934], [6.694, 4.117, 17.423], [2.8, 8.732, 15.327], [5.247, 3.437, 9.094], [4.985, 8.044, 10.012], [0.966, -0.11, 14.686], [2.402, 2.506, 9.248], [7.589, 9.407, 17.962], [9.235, 8.325, 18.398], [9.403, 4.474, 11.052], [3.402, 4.412, 17.252], [7.608, 0.932, 15.264], [3.51, 6.001, 15.014], [5.776, 2.887, 12.612], [1.123, 6.634, 13.465], [4.16, 9.441, 12.831]]}, "run_times": ["melt and quench of 2 cells with the learned potential PET-MAD, 64 runs (158 atoms): 1,985 to 5,179 s each on 4 vCPUs (AMD EPYC, Intel Xeon).", "r²SCAN relaxation, 127 runs (158 atoms): 90 to 595 s each on 16 vCPUs (AMD EPYC, Intel Xeon).", "HSE06 single point, 4 runs (158 atoms): 403 to 1,016 s each on 16 vCPUs (AMD EPYC, Intel Xeon)."]}